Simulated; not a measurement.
{"step": "a step that breaks Si120–H291, O210–Si211 and Hf213–O254 and forms Si120–Si211, O129–Hf213, O148–Hf270, O167–H291, O177–Hf192 and O195–Al239, which the search gave in place of Si–H–Si → Si–Si + H on a nearby anion, in a cell of charge +1", "site": "a vacancy of O", "place": "0.8 Å into the amorphous SiO₂ from interface 2, the first interface of SiO₂ with HfO₂", "stack": "Al-doped HfO₂/SiO₂ on Si(001)", "model": "The clean cell has 290 atoms and is 10.9 × 10.9 Å in the plane. It repeats 16 Å of Si, 6 Å of amorphous SiO₂, 11 Å of amorphous HfO₂ and 5 Å of amorphous SiO₂, with no vacuum. The cell is a periodic stack of 16 Å of Si(001), at its own r²SCAN lattice in the plane, and 11 Å of amorphous HfO₂, of about 9.2 g/cm³, with 6 Å of amorphous SiO₂ between them on each side. Two Al atoms (1.7×10¹⁴ cm⁻²) lie at each interface of the SiO₂ with the HfO₂, as a dipole layer. The channel's two faces have 24 Si–O and 4 Si–H bonds, and 2 Si–Si between their own atoms. The film has just enough oxygen to close every shell. The learned potentials NEP89 and PET-MAD melted the film and cooled it over about 160 ps, with restraints that kept the faces' chosen bonds, the layers and a small dipole, and kept it from crystallising. It was chosen from several such quenches for a clean gap and a weak field in the channel, in r²SCAN. r²SCAN made and undid 24 defects in it, to let it settle, and relaxed its atoms and its period. A real interface has many local structures, and this is only one model.", "method": "Plane-wave PAW DFT in our DFT code, with waves that fade out about a cutoff of 510 eV and end at 561, the one k-point (¼, ¼, ¼) and 0.01 eV of Gaussian smearing. A model of springs sketched routes for this step, with its possible partners and the sides from which they meet. A learned potential followed those, and proposed 4 routes. The meta-GGA r²SCAN took a single point at each one's top, and relaxed the ends of each, with all atoms free in a fixed lattice. It ran a climbing-image nudged elastic band of five inner images on 2 of them, and the one with about the lowest top is given, with a preference for the named bonds and for low ends. That path dipped under an end, so it was run again from the dip. The screened hybrid HSE06 then relaxed that route's ends and band again. The values in the double range-separated hybrid HISS are single points on HSE06's structures. A charge's periodic images are removed by this study's own solution of Komsa and Pasquarello's model for layered dielectrics. A band edge is the bulk's in the same functional, lined up by the potential in its layer. Every functional's start, top and end were solved with a search for lower electronic states. This is one step at one site of one model, and another mechanism can be lower. The energies have no vibrations, tunnelling or temperature.", "known_errors": "Against 10 measured activation energies of H₂'s reaction with dangling bonds and of the H's loss, with zero-point terms, HSE06 was 0.35 eV off on average (16% of their size). That missed our marks, but beat predicting no change between like cases. The others' mean misses were: HISS 0.36 eV (17%), r²SCAN 0.39 eV (18%). At the Si and Ge of a channel, its barriers counted from H₂ in the gas were on average 0.33 eV too low (21%), and its energies to free an H atom 0.48 eV too high (18%). Some of the measured barriers count from H₂ dissolved in the oxide, which could move that first error by 0.1 eV (6%) either way. Those are all in Si, SiGe, SiC or SiO₂, and no other material's, passivant's or step's energy was checked. In 162 cases drawn at random, a wider search from another seed found a top over 0.1 eV lower in r²SCAN for 11, by up to 1.05 eV (65% of its barrier). In 124 cases, VASP's r²SCAN barrier on the same structures differed by 0.01 eV on average (0.9%).", "notes": ["The path was begun for the named step, so a more direct one between these ends can be much lower.", "In HSE06 the step between the relaxed ends differs from its name, as O210–Si211 also breaks and Si211–H291 is parted at both ends.", "In HSE06 H291 starts on Si120 alone, and not midway in a bond.", "In HSE06 the program warned that an end may lie above its minimum, which would make the barrier from it too low.", "In HSE06 an atom over 5 Å away moves by over 0.4 Å between the ends, so the energies may include a change in the stack itself.", "In r²SCAN another route's end, with the products placed otherwise, lies 0.49 eV under this one's, so the barrier from there is that much higher.", "The two paths differ in whether O210–Si211, Hf213–O254, Si211–H291, O129–Hf213, O148–Hf270, O177–Hf192 and O195–Al239 change, so some of the functionals' spread may come from that.", "HSE06's start relaxed to another structure than r²SCAN's, with an atom over 0.7 Å away, so their reaction energies and the barriers from there can't be compared."], "conventions": "The reaction energy is the end's less the start's. Each is this route's own local minimum, with the reactants or the products side by side, and their lowest form can lie well under it. Atoms keep their numbers in the clean stack, but for added ones and the site's own H, which follow those, and z runs across the layers. Each near atom is given in one periodic image, so a bond may cross the cell's edge. An IAO charge is an atom's charge in our DFT code's intrinsic atomic orbitals. This thin cell's gap is wider than the bulk's, so it can hold a carrier on atoms that it would leave in a thick layer.", "bonds_in_HSE06": {"broken": ["Si120–H291", "O210–Si211", "Hf213–O254"], "formed": ["Si120–Si211", "O129–Hf213", "O148–Hf270", "O167–H291", "O177–Hf192", "O195–Al239"]}, "barrier_eV": {"HSE06": 2.85, "HISS": 3.1, "r²SCAN": 1.89}, "reverse_barrier_eV": {"HSE06": 1.53, "HISS": 1.64, "r²SCAN": 1.47}, "reaction_energy_eV": {"HSE06": 1.32, "HISS": 1.45, "r²SCAN": 0.42}, "agreement_of_the_functionals": "The hybrids' path and the others' join different structures, so their values can't be compared.", "paths": {"HSE06": {"distance_along_it_angstrom": [0.0, 1.58, 2.73, 4.4, 5.82, 7.22, 8.51], "uncorrected_energy_eV": [0.0, 0.14, 1.03, 1.06, 2.85, 1.28, 1.27], "lengths_angstrom": {"Si120–Si211": [4.24, 3.9, 3.21, 3.12, 2.55, 2.37, 2.39], "Si120–H291": [1.47, 1.46, 1.59, 1.56, 1.97, 3.18, 3.52], "O129–Hf213": [3.47, 3.22, 3.16, 2.43, 2.41, 2.41, 2.4], "O148–Hf270": [3.43, 3.17, 2.88, 2.53, 2.46, 2.5, 2.49], "O167–H291": [3.1, 2.53, 2.39, 2.32, 1.3, 0.97, 0.97], "O177–Hf192": [2.93, 2.85, 2.84, 2.58, 2.65, 2.56, 2.59], "O195–Al239": [2.47, 2.28, 2.09, 1.87, 1.84, 1.86, 1.99], "O210–Si211": [1.71, 1.72, 2.77, 2.93, 3.36, 3.58, 3.5], "Si211–H291": [2.93, 2.46, 1.63, 1.61, 1.68, 2.39, 2.43], "Hf213–O254": [2.35, 3.44, 3.64, 3.9, 3.98, 3.89, 3.89]}}, "r²SCAN": {"distance_along_it_angstrom": [0.0, 0.78, 1.36, 2.15, 2.94, 3.64, 4.4], "uncorrected_energy_eV": [0.0, 0.05, 0.31, 1.85, 0.59, 0.37, 0.33], "lengths_angstrom": {"Si120–Si211": [3.16, 3.07, 2.87, 2.54, 2.37, 2.36, 2.38], "Si120–H291": [1.58, 1.55, 1.55, 2.0, 2.72, 3.18, 3.49], "O167–H291": [2.38, 2.29, 2.04, 1.3, 0.97, 0.97, 0.97], "Si211–H291": [1.61, 1.6, 1.61, 1.68, 2.21, 2.4, 2.43]}}}, "hydrogen's_vibrations_in_r²SCAN": {"moving_atoms_with_all_others_held": ["H291"], "harmonic_modes_per_cm": {"start": [766, 833, 2170], "top": ["1327i", 836, 1765], "end": [305, 1073, 3601]}, "zero_point_energy_to_add_eV": {"barrier": {"H": -0.072, "D": -0.051}, "reverse_barrier": {"H": -0.147, "D": -0.104}, "reaction_energy": {"H": 0.075, "D": 0.053}}}, "rates": {"about": "Estimates as (kT/h) exp(−barrier/kT), with any zero-point term above, and with no entropy or tunnelling. They are for atoms that already lie as at that end, so the supply of a reactant isn't in them. A barrier under 0.15 eV has none, nor has a path with no top between its ends, or an end that is held or that lies over a dip. The isotope ratio is from the harmonic partition functions of the modes above. An error of 0.1 eV is a factor of 18 at 125 °C, and of 6 at 400 °C.", "forward at 125 °C": {"log10_per_second": {"HSE06": -22.2, "HISS": -25.4, "r²SCAN": -10.1}, "rate_over_that_with_D_for_every_moving_H": 2.0}, "forward at 400 °C": {"log10_per_second": {"HSE06": -7.7, "HISS": -9.5, "r²SCAN": -0.5}, "rate_over_that_with_D_for_every_moving_H": 1.7}, "reverse at 125 °C": {"log10_per_second": {"HSE06": -4.6, "HISS": -6.0, "r²SCAN": -3.8}, "rate_over_that_with_D_for_every_moving_H": 4.2}, "reverse at 400 °C": {"log10_per_second": {"HSE06": 2.8, "HISS": 2.0, "r²SCAN": 3.2}, "rate_over_that_with_D_for_every_moving_H": 2.5}}, "electrons_in_HSE06": {"gap of Si, eV": 1.13, "start": {"iao_charges": {"H291": -0.18, "Si211": 1.77, "Si120": 1.54, "O167": -0.9}}, "top": {"iao_charges": {"H291": 0.24, "Si211": 1.52, "Si120": 1.41, "O167": -0.84}}, "end": {"iao_charges": {"H291": 0.46, "Si211": 1.31, "Si120": 1.4, "O167": -0.76}}}, "ends_in_HSE06": {"start": [{"atom": "H291", "bonds_angstrom": {"Si120": 1.468}}, {"atom": "Si211", "bonds_angstrom": {"O152": 1.583, "O167": 1.611, "O284": 1.651, "O210": 1.712}, "bond_angles_degrees": [98.8, 103.9, 105.5, 108.0, 113.8, 124.7]}, {"atom": "Si120", "bonds_angstrom": {"H291": 1.468, "O134": 1.615, "O254": 1.653, "O281": 1.656}, "bond_angles_degrees": [106.5, 108.0, 108.6, 109.9, 110.4, 113.3]}, {"atom": "O167", "bonds_angstrom": {"Si211": 1.611, "Si236": 1.652}, "bond_angles_degrees": [115.5]}], "end": [{"atom": "H291", "bonds_angstrom": {"O167": 0.967}}, {"atom": "Si211", "bonds_angstrom": {"O152": 1.585, "O284": 1.653, "O167": 1.827, "Si120": 2.386}, "bond_angles_degrees": [94.4, 108.4, 110.2, 113.0, 114.5, 114.5]}, {"atom": "Si120", "bonds_angstrom": {"O254": 1.612, "O134": 1.633, "O281": 1.664, "Si211": 2.386}, "bond_angles_degrees": [100.7, 107.9, 110.7, 110.9, 112.1, 114.2]}, {"atom": "O167", "bonds_angstrom": {"H291": 0.967, "Si236": 1.753, "Si211": 1.827}, "bond_angles_degrees": [117.4, 117.6, 123.9]}]}, "near_atoms_in_HSE06_angstrom": {"start": {"H291": [-0.48, 0.71, 1.51], "O167": [-0.78, -1.56, -0.57], "Si211": [-1.43, -1.98, 0.85], "Si120": [0.66, 1.64, 1.55], "O134": [0.96, 2.22, 0.07], "O284": [-2.75, -1.01, 1.03], "Si236": [-1.85, -1.45, -1.83], "O152": [-0.6, -2.2, 2.18], "O281": [1.96, 0.87, 2.22], "O215": [-2.47, 0.02, -1.9], "O254": [0.23, 2.94, 2.48], "O286": [3.54, -0.75, -0.29], "O253": [-3.02, -2.51, -1.47], "O100": [-1.26, -1.96, -3.22], "Si138": [1.42, 3.72, -0.39], "O207": [2.37, -2.01, 2.23], "Hf192": [3.46, -0.59, 1.66], "O97": [0.09, -0.06, -4.14], "Si147": [-3.91, -1.22, 2.12], "O210": [-2.09, -3.55, 0.68], "O170": [2.08, 4.41, 0.92], "Si145": [-2.78, -3.96, -0.82], "Al198": [-1.03, 3.62, 3.56], "O195": [-3.31, -2.44, 3.12], "Hf151": [2.34, 0.68, 4.57], "O156": [-1.78, -0.26, 4.69], "O264": [-1.69, -4.75, -1.67], "O193": [0.12, -4.61, 2.34], "O124": [0.76, 1.96, 5.05], "Hf173": [-1.82, -4.14, 2.84], "O177": [5.26, 1.72, 1.65], "Hf213": [1.44, 4.94, 2.69], "Hf270": [-3.36, -1.29, 4.88], "Al239": [-5.35, -3.62, 2.4], "O148": [5.02, -3.47, 4.04], "O129": [2.7, 4.86, 5.92]}, "top, those over 0.1 Å from the start": {"H291": [0.0, 0.0, 0.0], "O167": [-0.47, -1.09, -0.52], "Si211": [-0.8, -0.94, 1.15], "Si120": [0.52, 1.23, 1.45], "O134": [0.73, 2.2, 0.17], "O284": [-2.37, -0.58, 1.23], "Si236": [-1.71, -1.35, -1.65], "O152": [-0.18, -1.97, 2.14], "O215": [-2.42, 0.07, -1.82], "O254": [-0.51, 1.81, 2.52], "O286": [3.55, -0.67, -0.44], "O253": [-2.62, -2.42, -0.9], "O100": [-1.28, -1.94, -3.06], "Si138": [1.34, 3.7, -0.12], "O207": [2.65, -1.92, 2.23], "Hf192": [3.69, -0.46, 1.52], "Si147": [-3.79, -0.88, 1.95], "O210": [-1.87, -4.11, 0.9], "O170": [1.91, 4.16, 1.34], "Si145": [-2.54, -4.0, -0.56], "Al198": [-1.07, 3.16, 3.47], "O195": [-3.54, -2.34, 2.75], "Hf151": [2.32, 0.62, 4.47], "O156": [-2.0, -0.61, 4.76], "O264": [-1.61, -4.69, -1.69], "O193": [0.55, -4.59, 2.59], "O124": [0.69, 1.79, 5.05], "Hf173": [-1.5, -4.5, 2.79], "O177": [5.1, 1.77, 1.66], "Hf213": [1.86, 4.95, 3.12], "Hf270": [-3.72, -1.49, 4.76], "Al239": [-4.87, -3.6, 2.61], "O148": [5.46, -3.18, 4.24], "O129": [2.57, 4.75, 5.42]}, "end, those over 0.1 Å from the start": {"H291": [0.39, -1.27, -0.94], "O167": [-0.5, -1.3, -0.58], "Si211": [-0.71, -0.85, 1.18], "Si120": [0.47, 1.19, 1.58], "O134": [0.67, 2.12, 0.25], "O284": [-2.35, -0.68, 1.07], "Si236": [-1.83, -1.47, -1.71], "O152": [-0.27, -2.05, 2.11], "O254": [-0.51, 1.9, 2.64], "O253": [-2.77, -2.53, -1.02], "O100": [-1.29, -2.01, -3.1], "Si138": [1.28, 3.61, -0.08], "O207": [2.57, -1.9, 2.23], "Hf192": [3.7, -0.51, 1.62], "O97": [0.08, -0.12, -4.03], "Si147": [-3.66, -1.03, 1.95], "O210": [-1.89, -4.12, 0.8], "O170": [1.84, 4.14, 1.34], "Si145": [-2.61, -4.1, -0.63], "Al198": [-1.12, 3.3, 3.46], "O195": [-3.25, -2.42, 2.83], "O156": [-1.95, -0.51, 4.75], "O193": [0.45, -4.55, 2.6], "O124": [0.75, 1.84, 5.09], "Hf173": [-1.63, -4.26, 2.75], "O177": [5.18, 1.62, 1.7], "Hf213": [1.78, 5.0, 3.1], "Hf270": [-3.65, -1.42, 4.75], "Al239": [-4.94, -3.41, 2.44], "O148": [5.44, -3.03, 4.13], "O129": [2.56, 4.74, 5.36]}}, "other_routes_in_r²SCAN": ["Its top lies 0.18 eV over the given one's."], "run_times": ["r²SCAN relaxation in our DFT code (290 atoms): 184 s on 16 vCPUs (AMD EPYC).", "r²SCAN single point with a search for lower states in our DFT code, 4 runs (290 atoms): 177 to 243 s each on 32 vCPUs (AMD EPYC).", "sketches of the reaction's routes from a model of springs: 4 s on 2 vCPUs (AMD EPYC).", "searches for saddles and their ends with a learned potential, and not DFT (290 atoms): 19 s on one shared H100.", "r²SCAN single point in our DFT code, 4 runs (290 atoms): 64 to 137 s each on 16 vCPUs (AMD EPYC, Intel Xeon, Intel Xeon 6975P-C).", "r²SCAN relaxation of a reaction's end in our DFT code, 10 runs (290 atoms): 217 to 591 s each on 16 vCPUs (AMD EPYC, AMD EPYC 9755, Intel Xeon).", "r²SCAN elastic band in our DFT code, 3 runs (290 atoms): 1,101 to 1,738 s each on 32 vCPUs (AMD EPYC, AMD EPYC 9755).", "HSE06 relaxation in our DFT code (290 atoms): 755 s on 32 vCPUs (AMD EPYC).", "HSE06 single point with a search for lower states in our DFT code (290 atoms): 77 s on one H200.", "HSE06 relaxation of a reaction's end in our DFT code, 2 runs (290 atoms): 1,019 to 1,158 s each on 32 vCPUs (AMD EPYC, Intel Xeon).", "HSE06 elastic band in our DFT code (290 atoms): 232 s on one H100.", "HSE06 single point with a search for lower states in our DFT code, 3 runs (290 atoms): 73 to 74 s each on one H100.", "HISS single point with a search for lower states in our DFT code, 3 runs (290 atoms): 92 to 94 s each on one H100.", "HISS single point with a search for lower states in our DFT code (290 atoms): 97 s on one H200.", "r²SCAN displacements of hydrogen in our DFT code, 3 runs (290 atoms): 311 to 606 s each on 16 vCPUs (AMD EPYC, AMD EPYC 9755, Intel Xeon)."]}